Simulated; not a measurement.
{"series": "the vacancy at site 177 in a stack of Al₀.₂₅Ga₀.₇₅N on GaN(0001), and in stacks of the same bonding, by the barrier's share of Al", "what_changes": "the barrier's share of Al", "about": "These values are gathered from the members' own records, and the series may have further members that aren't given here. A pair of members is compared in the methods that have both. The methods disagree on it if two put it in opposite orders, each by more than any stated margin, and it's otherwise too close to tell if one is within that margin. Signs are counted likewise. A percentage is null where the mean size is within the margin. Agreement between methods doesn't show that they're right.", "quantities": [{"quantity": "the level +4/+3, in eV over the valence edge that each member names", "methods_and_checks": ["Plane-wave PAW DFT, with waves that fade out about a cutoff of 510 eV and end at 561, the one k-point (¼, ¼, ¼) and 0.01 eV of Gaussian smearing. The meta-GGA r²SCAN and the screened hybrid HSE06 each relaxed all the atoms, at a fixed lattice. Each cell is a periodic stack of 200 to 350 atoms or so, and a charge's images are corrected for in a model of layered dielectrics. Each charge has the lowest form that a search found near that site with the charge kept at the defect. Where a level lies outside the stack's gap, one of its charges is only metastable, and may lie several eV over a form that gives its carrier to the bands. A layer's band edges are calculated apart, in the same functional on a k-mesh, and lined up by the potential at its inner atoms. They are the bulk material's, and lack a thin layer's confinement, though a monolayer's are those of the lone sheet. A crystal's have r²SCAN's shift from spin–orbit coupling, which nothing else has, and a glass's lie in the tails of its bands. Against 10 measured levels of dangling bonds at Si and SiC under SiO₂, HSE06 was 0.58 eV off on average (28% of the gap). That failed our check, as it did no better between like cases than predicting no change. On Si its +1/0 levels were on average 0.31 eV too low (28%), and its 0/−1 levels 0.13 eV too high (12%). On SiC those of a C adatom over a second-layer C, which may not be the measured centre, were 2.01 eV too high (62%). Against 46 measured levels of main-group defects in bulk crystals, placed in the middle of such stacks' channels, HSE06 gave a value for 43, and was 0.13 eV off on average (7% of the gap). That missed our marks, but beat predicting no change between like cases. Against 24 measured levels of transition metals placed likewise, HSE06 was 0.18 eV off on average (13% of the gap). That passed our check. Against 7 measured valence offsets of heterojunctions, HSE06 was 0.12 eV off on average (23% of their size). That missed our marks, but beat predicting no change between like cases. HSE06's isotropic hyperfine couplings were a median of 22% from 9 measured ones. That missed our marks, but beat predicting no change between like cases."], "members": [{"member": "25%: a vacancy of Al, 1.6 Å into the Al₀.₂₅Ga₀.₇₅N from interface 1, the Ga face, (0001), of GaN under Al₀.₂₅Ga₀.₇₅N (at Al177, which was bonded to four N), from the valence edge of GaN", "note": "In HSE06's charge +4, +3 and +2 a neighbouring N has moved into the vacant site and left its own, which makes another defect. So a level between such a charge and another joins two different defects. ", "HSE06": 0.03, "HISS": 0.47, "TASK": -0.5, "r²SCAN": -0.3}, {"member": "50%: a vacancy of Al, 1.6 Å into the Al₀.₅Ga₀.₅N from interface 1, the Ga face, (0001), of GaN under Al₀.₅Ga₀.₅N (at Al177, which was bonded to four N), from the valence edge of GaN", "note": "In HSE06's charge +4, +3 and +2 a neighbouring N has moved into the vacant site and left its own, which makes another defect. So a level between such a charge and another joins two different defects.", "HSE06": -0.03, "HISS": 0.42, "TASK": -0.58}], "agreement": {"margin": 0.05, "HISS against HSE06": {"on_each_member's_sign": {"agree": 0, "disagree": 0, "too_close_to_tell": 2}, "on_each_pair's_order": {"agree": 0, "disagree": 0, "too_close_to_tell": 1}, "mean_difference": 0.445, "mean_absolute_difference_as_percent_of_the_mean_size": null, "mean_absolute_difference_in_changes_between_members_as_percent_of_their_mean_size": 16.7}, "TASK against HSE06": {"on_each_member's_sign": {"agree": 0, "disagree": 0, "too_close_to_tell": 2}, "on_each_pair's_order": {"agree": 1, "disagree": 0}, "mean_difference": -0.54, "mean_absolute_difference_as_percent_of_the_mean_size": null, "mean_absolute_difference_in_changes_between_members_as_percent_of_their_mean_size": 33.3}}}, {"quantity": "the level +3/+2, in eV over the valence edge that each member names", "methods_and_checks": ["Plane-wave PAW DFT, with waves that fade out about a cutoff of 510 eV and end at 561, the one k-point (¼, ¼, ¼) and 0.01 eV of Gaussian smearing. The meta-GGA r²SCAN and the screened hybrid HSE06 each relaxed all the atoms, at a fixed lattice. Each cell is a periodic stack of 200 to 350 atoms or so, and a charge's images are corrected for in a model of layered dielectrics. Each charge has the lowest form that a search found near that site with the charge kept at the defect. Where a level lies outside the stack's gap, one of its charges is only metastable, and may lie several eV over a form that gives its carrier to the bands. A layer's band edges are calculated apart, in the same functional on a k-mesh, and lined up by the potential at its inner atoms. They are the bulk material's, and lack a thin layer's confinement, though a monolayer's are those of the lone sheet. A crystal's have r²SCAN's shift from spin–orbit coupling, which nothing else has, and a glass's lie in the tails of its bands. Against 10 measured levels of dangling bonds at Si and SiC under SiO₂, HSE06 was 0.58 eV off on average (28% of the gap). That failed our check, as it did no better between like cases than predicting no change. On Si its +1/0 levels were on average 0.31 eV too low (28%), and its 0/−1 levels 0.13 eV too high (12%). On SiC those of a C adatom over a second-layer C, which may not be the measured centre, were 2.01 eV too high (62%). Against 46 measured levels of main-group defects in bulk crystals, placed in the middle of such stacks' channels, HSE06 gave a value for 43, and was 0.13 eV off on average (7% of the gap). That missed our marks, but beat predicting no change between like cases. Against 24 measured levels of transition metals placed likewise, HSE06 was 0.18 eV off on average (13% of the gap). That passed our check. Against 7 measured valence offsets of heterojunctions, HSE06 was 0.12 eV off on average (23% of their size). That missed our marks, but beat predicting no change between like cases. HSE06's isotropic hyperfine couplings were a median of 22% from 9 measured ones. That missed our marks, but beat predicting no change between like cases."], "members": [{"member": "25%: a vacancy of Al, 1.6 Å into the Al₀.₂₅Ga₀.₇₅N from interface 1, the Ga face, (0001), of GaN under Al₀.₂₅Ga₀.₇₅N (at Al177, which was bonded to four N), from the valence edge of GaN", "note": "In HSE06 these two charges are never the lowest together. In HSE06's charge +4, +3 and +2 a neighbouring N has moved into the vacant site and left its own, which makes another defect. So a level between such a charge and another joins two different defects. ", "HSE06": 0.96, "HISS": 1.61, "TASK": 0.67, "r²SCAN": 0.39}, {"member": "50%: a vacancy of Al, 1.6 Å into the Al₀.₅Ga₀.₅N from interface 1, the Ga face, (0001), of GaN under Al₀.₅Ga₀.₅N (at Al177, which was bonded to four N), from the valence edge of GaN", "note": "In HSE06 these two charges are never the lowest together. In HSE06's charge +4, +3 and +2 a neighbouring N has moved into the vacant site and left its own, which makes another defect. So a level between such a charge and another joins two different defects.", "HSE06": 1.03, "HISS": 1.37, "TASK": 0.5, "r²SCAN": 0.41}], "agreement": {"margin": 0.05, "HISS against HSE06": {"on_each_member's_sign": {"agree": 2, "disagree": 0}, "on_each_pair's_order": {"agree": 0, "disagree": 1}, "mean_difference": 0.495, "mean_absolute_difference_as_percent_of_the_mean_size": 49.7, "mean_absolute_difference_in_changes_between_members_as_percent_of_their_mean_size": 442.9}, "TASK against HSE06": {"on_each_member's_sign": {"agree": 2, "disagree": 0}, "on_each_pair's_order": {"agree": 0, "disagree": 1}, "mean_difference": -0.41, "mean_absolute_difference_as_percent_of_the_mean_size": 41.2, "mean_absolute_difference_in_changes_between_members_as_percent_of_their_mean_size": 342.9}, "r²SCAN against HSE06": {"on_each_member's_sign": {"agree": 2, "disagree": 0}, "on_each_pair's_order": {"agree": 0, "disagree": 0, "too_close_to_tell": 1}, "mean_difference": -0.595, "mean_absolute_difference_as_percent_of_the_mean_size": 59.8, "mean_absolute_difference_in_changes_between_members_as_percent_of_their_mean_size": 71.4}}}, {"quantity": "the level +3/0, in eV over the valence edge that each member names", "methods_and_checks": ["Plane-wave PAW DFT, with waves that fade out about a cutoff of 510 eV and end at 561, the one k-point (¼, ¼, ¼) and 0.01 eV of Gaussian smearing. The meta-GGA r²SCAN and the screened hybrid HSE06 each relaxed all the atoms, at a fixed lattice. Each cell is a periodic stack of 200 to 350 atoms or so, and a charge's images are corrected for in a model of layered dielectrics. Each charge has the lowest form that a search found near that site with the charge kept at the defect. Where a level lies outside the stack's gap, one of its charges is only metastable, and may lie several eV over a form that gives its carrier to the bands. A layer's band edges are calculated apart, in the same functional on a k-mesh, and lined up by the potential at its inner atoms. They are the bulk material's, and lack a thin layer's confinement, though a monolayer's are those of the lone sheet. A crystal's have r²SCAN's shift from spin–orbit coupling, which nothing else has, and a glass's lie in the tails of its bands. Against 10 measured levels of dangling bonds at Si and SiC under SiO₂, HSE06 was 0.58 eV off on average (28% of the gap). That failed our check, as it did no better between like cases than predicting no change. On Si its +1/0 levels were on average 0.31 eV too low (28%), and its 0/−1 levels 0.13 eV too high (12%). On SiC those of a C adatom over a second-layer C, which may not be the measured centre, were 2.01 eV too high (62%). Against 46 measured levels of main-group defects in bulk crystals, placed in the middle of such stacks' channels, HSE06 gave a value for 43, and was 0.13 eV off on average (7% of the gap). That missed our marks, but beat predicting no change between like cases. Against 24 measured levels of transition metals placed likewise, HSE06 was 0.18 eV off on average (13% of the gap). That passed our check. Against 7 measured valence offsets of heterojunctions, HSE06 was 0.12 eV off on average (23% of their size). That missed our marks, but beat predicting no change between like cases. HSE06's isotropic hyperfine couplings were a median of 22% from 9 measured ones. That missed our marks, but beat predicting no change between like cases."], "members": [{"member": "25%: a vacancy of Al, 1.6 Å into the Al₀.₂₅Ga₀.₇₅N from interface 1, the Ga face, (0001), of GaN under Al₀.₂₅Ga₀.₇₅N (at Al177, which was bonded to four N), from the valence edge of GaN", "note": "In HSE06's charge +4, +3 and +2 a neighbouring N has moved into the vacant site and left its own, which makes another defect. So a level between such a charge and another joins two different defects. ", "HSE06": 0.89, "HISS": 1.15, "TASK": 0.15, "r²SCAN": 0.14}, {"member": "50%: a vacancy of Al, 1.6 Å into the Al₀.₅Ga₀.₅N from interface 1, the Ga face, (0001), of GaN under Al₀.₅Ga₀.₅N (at Al177, which was bonded to four N), from the valence edge of GaN", "note": "In HSE06's charge +4, +3 and +2 a neighbouring N has moved into the vacant site and left its own, which makes another defect. So a level between such a charge and another joins two different defects.", "HSE06": 0.87, "HISS": 1.13, "TASK": 0.15, "r²SCAN": 0.11}], "agreement": {"margin": 0.05, "HISS against HSE06": {"on_each_member's_sign": {"agree": 2, "disagree": 0}, "on_each_pair's_order": {"agree": 0, "disagree": 0, "too_close_to_tell": 1}, "mean_difference": 0.26, "mean_absolute_difference_as_percent_of_the_mean_size": 29.5, "mean_absolute_difference_in_changes_between_members_as_percent_of_their_mean_size": null}, "TASK against HSE06": {"on_each_member's_sign": {"agree": 2, "disagree": 0}, "on_each_pair's_order": {"agree": 0, "disagree": 0, "too_close_to_tell": 1}, "mean_difference": -0.73, "mean_absolute_difference_as_percent_of_the_mean_size": 83.0, "mean_absolute_difference_in_changes_between_members_as_percent_of_their_mean_size": null}, "r²SCAN against HSE06": {"on_each_member's_sign": {"agree": 2, "disagree": 0}, "on_each_pair's_order": {"agree": 0, "disagree": 0, "too_close_to_tell": 1}, "mean_difference": -0.755, "mean_absolute_difference_as_percent_of_the_mean_size": 85.8, "mean_absolute_difference_in_changes_between_members_as_percent_of_their_mean_size": null}}}, {"quantity": "the level +2/+1, in eV over the valence edge that each member names", "methods_and_checks": ["Plane-wave PAW DFT, with waves that fade out about a cutoff of 510 eV and end at 561, the one k-point (¼, ¼, ¼) and 0.01 eV of Gaussian smearing. The meta-GGA r²SCAN and the screened hybrid HSE06 each relaxed all the atoms, at a fixed lattice. Each cell is a periodic stack of 200 to 350 atoms or so, and a charge's images are corrected for in a model of layered dielectrics. Each charge has the lowest form that a search found near that site with the charge kept at the defect. Where a level lies outside the stack's gap, one of its charges is only metastable, and may lie several eV over a form that gives its carrier to the bands. A layer's band edges are calculated apart, in the same functional on a k-mesh, and lined up by the potential at its inner atoms. They are the bulk material's, and lack a thin layer's confinement, though a monolayer's are those of the lone sheet. A crystal's have r²SCAN's shift from spin–orbit coupling, which nothing else has, and a glass's lie in the tails of its bands. Against 10 measured levels of dangling bonds at Si and SiC under SiO₂, HSE06 was 0.58 eV off on average (28% of the gap). That failed our check, as it did no better between like cases than predicting no change. On Si its +1/0 levels were on average 0.31 eV too low (28%), and its 0/−1 levels 0.13 eV too high (12%). On SiC those of a C adatom over a second-layer C, which may not be the measured centre, were 2.01 eV too high (62%). Against 46 measured levels of main-group defects in bulk crystals, placed in the middle of such stacks' channels, HSE06 gave a value for 43, and was 0.13 eV off on average (7% of the gap). That missed our marks, but beat predicting no change between like cases. Against 24 measured levels of transition metals placed likewise, HSE06 was 0.18 eV off on average (13% of the gap). That passed our check. Against 7 measured valence offsets of heterojunctions, HSE06 was 0.12 eV off on average (23% of their size). That missed our marks, but beat predicting no change between like cases. HSE06's isotropic hyperfine couplings were a median of 22% from 9 measured ones. That missed our marks, but beat predicting no change between like cases."], "members": [{"member": "25%: a vacancy of Al, 1.6 Å into the Al₀.₂₅Ga₀.₇₅N from interface 1, the Ga face, (0001), of GaN under Al₀.₂₅Ga₀.₇₅N (at Al177, which was bonded to four N), from the valence edge of GaN", "note": "In HSE06 these two charges are never the lowest together. In HSE06's charge +4, +3 and +2 a neighbouring N has moved into the vacant site and left its own, which makes another defect. So a level between such a charge and another joins two different defects. ", "HSE06": 0.98, "HISS": 0.36, "TASK": -0.29, "r²SCAN": -0.01}, {"member": "50%: a vacancy of Al, 1.6 Å into the Al₀.₅Ga₀.₅N from interface 1, the Ga face, (0001), of GaN under Al₀.₅Ga₀.₅N (at Al177, which was bonded to four N), from the valence edge of GaN", "note": "In HSE06 these two charges are never the lowest together. In HSE06's charge +4, +3 and +2 a neighbouring N has moved into the vacant site and left its own, which makes another defect. So a level between such a charge and another joins two different defects.", "HSE06": 0.89, "HISS": 0.61, "TASK": -0.08, "r²SCAN": -0.08}], "agreement": {"margin": 0.05, "HISS against HSE06": {"on_each_member's_sign": {"agree": 2, "disagree": 0}, "on_each_pair's_order": {"agree": 0, "disagree": 1}, "mean_difference": -0.45, "mean_absolute_difference_as_percent_of_the_mean_size": 48.1, "mean_absolute_difference_in_changes_between_members_as_percent_of_their_mean_size": 377.8}, "TASK against HSE06": {"on_each_member's_sign": {"agree": 0, "disagree": 2}, "on_each_pair's_order": {"agree": 0, "disagree": 1}, "mean_difference": -1.12, "mean_absolute_difference_as_percent_of_the_mean_size": 119.8, "mean_absolute_difference_in_changes_between_members_as_percent_of_their_mean_size": 333.3}, "r²SCAN against HSE06": {"on_each_member's_sign": {"agree": 0, "disagree": 1, "too_close_to_tell": 1}, "on_each_pair's_order": {"agree": 1, "disagree": 0}, "mean_difference": -0.98, "mean_absolute_difference_as_percent_of_the_mean_size": 104.8, "mean_absolute_difference_in_changes_between_members_as_percent_of_their_mean_size": 22.2}}}, {"quantity": "the level +1/0, in eV over the valence edge that each member names", "methods_and_checks": ["Plane-wave PAW DFT, with waves that fade out about a cutoff of 510 eV and end at 561, the one k-point (¼, ¼, ¼) and 0.01 eV of Gaussian smearing. The meta-GGA r²SCAN and the screened hybrid HSE06 each relaxed all the atoms, at a fixed lattice. Each cell is a periodic stack of 200 to 350 atoms or so, and a charge's images are corrected for in a model of layered dielectrics. Each charge has the lowest form that a search found near that site with the charge kept at the defect. Where a level lies outside the stack's gap, one of its charges is only metastable, and may lie several eV over a form that gives its carrier to the bands. A layer's band edges are calculated apart, in the same functional on a k-mesh, and lined up by the potential at its inner atoms. They are the bulk material's, and lack a thin layer's confinement, though a monolayer's are those of the lone sheet. A crystal's have r²SCAN's shift from spin–orbit coupling, which nothing else has, and a glass's lie in the tails of its bands. Against 10 measured levels of dangling bonds at Si and SiC under SiO₂, HSE06 was 0.58 eV off on average (28% of the gap). That failed our check, as it did no better between like cases than predicting no change. On Si its +1/0 levels were on average 0.31 eV too low (28%), and its 0/−1 levels 0.13 eV too high (12%). On SiC those of a C adatom over a second-layer C, which may not be the measured centre, were 2.01 eV too high (62%). Against 46 measured levels of main-group defects in bulk crystals, placed in the middle of such stacks' channels, HSE06 gave a value for 43, and was 0.13 eV off on average (7% of the gap). That missed our marks, but beat predicting no change between like cases. Against 24 measured levels of transition metals placed likewise, HSE06 was 0.18 eV off on average (13% of the gap). That passed our check. Against 7 measured valence offsets of heterojunctions, HSE06 was 0.12 eV off on average (23% of their size). That missed our marks, but beat predicting no change between like cases. HSE06's isotropic hyperfine couplings were a median of 22% from 9 measured ones. That missed our marks, but beat predicting no change between like cases."], "members": [{"member": "25%: a vacancy of Al, 1.6 Å into the Al₀.₂₅Ga₀.₇₅N from interface 1, the Ga face, (0001), of GaN under Al₀.₂₅Ga₀.₇₅N (at Al177, which was bonded to four N), from the valence edge of GaN", "note": "In HSE06 these two charges are never the lowest together. In HSE06's charge +4, +3 and +2 a neighbouring N has moved into the vacant site and left its own, which makes another defect. So a level between such a charge and another joins two different defects. ", "HSE06": 0.73, "HISS": 1.47, "TASK": 0.06, "r²SCAN": 0.05}, {"member": "50%: a vacancy of Al, 1.6 Å into the Al₀.₅Ga₀.₅N from interface 1, the Ga face, (0001), of GaN under Al₀.₅Ga₀.₅N (at Al177, which was bonded to four N), from the valence edge of GaN", "note": "In HSE06 these two charges are never the lowest together. In HSE06's charge +4, +3 and +2 a neighbouring N has moved into the vacant site and left its own, which makes another defect. So a level between such a charge and another joins two different defects.", "HSE06": 0.68, "HISS": 1.42, "TASK": 0.01, "r²SCAN": 0.01}], "agreement": {"margin": 0.05, "HISS against HSE06": {"on_each_member's_sign": {"agree": 2, "disagree": 0}, "on_each_pair's_order": {"agree": 0, "disagree": 0, "too_close_to_tell": 1}, "mean_difference": 0.74, "mean_absolute_difference_as_percent_of_the_mean_size": 105.0, "mean_absolute_difference_in_changes_between_members_as_percent_of_their_mean_size": null}, "TASK against HSE06": {"on_each_member's_sign": {"agree": 1, "disagree": 0, "too_close_to_tell": 1}, "on_each_pair's_order": {"agree": 0, "disagree": 0, "too_close_to_tell": 1}, "mean_difference": -0.67, "mean_absolute_difference_as_percent_of_the_mean_size": 95.0, "mean_absolute_difference_in_changes_between_members_as_percent_of_their_mean_size": null}, "r²SCAN against HSE06": {"on_each_member's_sign": {"agree": 0, "disagree": 0, "too_close_to_tell": 2}, "on_each_pair's_order": {"agree": 0, "disagree": 0, "too_close_to_tell": 1}, "mean_difference": -0.675, "mean_absolute_difference_as_percent_of_the_mean_size": 95.7, "mean_absolute_difference_in_changes_between_members_as_percent_of_their_mean_size": null}}}, {"quantity": "the level 0/−1, in eV over the valence edge that each member names", "methods_and_checks": ["Plane-wave PAW DFT, with waves that fade out about a cutoff of 510 eV and end at 561, the one k-point (¼, ¼, ¼) and 0.01 eV of Gaussian smearing. The meta-GGA r²SCAN and the screened hybrid HSE06 each relaxed all the atoms, at a fixed lattice. Each cell is a periodic stack of 200 to 350 atoms or so, and a charge's images are corrected for in a model of layered dielectrics. Each charge has the lowest form that a search found near that site with the charge kept at the defect. Where a level lies outside the stack's gap, one of its charges is only metastable, and may lie several eV over a form that gives its carrier to the bands. A layer's band edges are calculated apart, in the same functional on a k-mesh, and lined up by the potential at its inner atoms. They are the bulk material's, and lack a thin layer's confinement, though a monolayer's are those of the lone sheet. A crystal's have r²SCAN's shift from spin–orbit coupling, which nothing else has, and a glass's lie in the tails of its bands. Against 10 measured levels of dangling bonds at Si and SiC under SiO₂, HSE06 was 0.58 eV off on average (28% of the gap). That failed our check, as it did no better between like cases than predicting no change. On Si its +1/0 levels were on average 0.31 eV too low (28%), and its 0/−1 levels 0.13 eV too high (12%). On SiC those of a C adatom over a second-layer C, which may not be the measured centre, were 2.01 eV too high (62%). Against 46 measured levels of main-group defects in bulk crystals, placed in the middle of such stacks' channels, HSE06 gave a value for 43, and was 0.13 eV off on average (7% of the gap). That missed our marks, but beat predicting no change between like cases. Against 24 measured levels of transition metals placed likewise, HSE06 was 0.18 eV off on average (13% of the gap). That passed our check. Against 7 measured valence offsets of heterojunctions, HSE06 was 0.12 eV off on average (23% of their size). That missed our marks, but beat predicting no change between like cases. HSE06's isotropic hyperfine couplings were a median of 22% from 9 measured ones. That missed our marks, but beat predicting no change between like cases."], "members": [{"member": "25%: a vacancy of Al, 1.6 Å into the Al₀.₂₅Ga₀.₇₅N from interface 1, the Ga face, (0001), of GaN under Al₀.₂₅Ga₀.₇₅N (at Al177, which was bonded to four N), from the valence edge of GaN", "note": "In HSE06's charge +4, +3 and +2 a neighbouring N has moved into the vacant site and left its own, which makes another defect. So a level between such a charge and another joins two different defects. ", "HSE06": 1.43, "HISS": 1.71, "TASK": 0.94, "r²SCAN": 0.97}, {"member": "50%: a vacancy of Al, 1.6 Å into the Al₀.₅Ga₀.₅N from interface 1, the Ga face, (0001), of GaN under Al₀.₅Ga₀.₅N (at Al177, which was bonded to four N), from the valence edge of GaN", "note": "In HSE06's charge +4, +3 and +2 a neighbouring N has moved into the vacant site and left its own, which makes another defect. So a level between such a charge and another joins two different defects.", "HSE06": 1.36, "HISS": 1.66, "TASK": 0.85, "r²SCAN": 0.9}], "agreement": {"margin": 0.05, "HISS against HSE06": {"on_each_member's_sign": {"agree": 2, "disagree": 0}, "on_each_pair's_order": {"agree": 0, "disagree": 0, "too_close_to_tell": 1}, "mean_difference": 0.29, "mean_absolute_difference_as_percent_of_the_mean_size": 20.8, "mean_absolute_difference_in_changes_between_members_as_percent_of_their_mean_size": 28.6}, "TASK against HSE06": {"on_each_member's_sign": {"agree": 2, "disagree": 0}, "on_each_pair's_order": {"agree": 1, "disagree": 0}, "mean_difference": -0.5, "mean_absolute_difference_as_percent_of_the_mean_size": 35.8, "mean_absolute_difference_in_changes_between_members_as_percent_of_their_mean_size": 28.6}, "r²SCAN against HSE06": {"on_each_member's_sign": {"agree": 2, "disagree": 0}, "on_each_pair's_order": {"agree": 1, "disagree": 0}, "mean_difference": -0.46, "mean_absolute_difference_as_percent_of_the_mean_size": 33.0, "mean_absolute_difference_in_changes_between_members_as_percent_of_their_mean_size": 0.0}}}, {"quantity": "the level −1/−2, in eV over the valence edge that each member names", "methods_and_checks": ["Plane-wave PAW DFT, with waves that fade out about a cutoff of 510 eV and end at 561, the one k-point (¼, ¼, ¼) and 0.01 eV of Gaussian smearing. The meta-GGA r²SCAN and the screened hybrid HSE06 each relaxed all the atoms, at a fixed lattice. Each cell is a periodic stack of 200 to 350 atoms or so, and a charge's images are corrected for in a model of layered dielectrics. Each charge has the lowest form that a search found near that site with the charge kept at the defect. Where a level lies outside the stack's gap, one of its charges is only metastable, and may lie several eV over a form that gives its carrier to the bands. A layer's band edges are calculated apart, in the same functional on a k-mesh, and lined up by the potential at its inner atoms. They are the bulk material's, and lack a thin layer's confinement, though a monolayer's are those of the lone sheet. A crystal's have r²SCAN's shift from spin–orbit coupling, which nothing else has, and a glass's lie in the tails of its bands. Against 10 measured levels of dangling bonds at Si and SiC under SiO₂, HSE06 was 0.58 eV off on average (28% of the gap). That failed our check, as it did no better between like cases than predicting no change. On Si its +1/0 levels were on average 0.31 eV too low (28%), and its 0/−1 levels 0.13 eV too high (12%). On SiC those of a C adatom over a second-layer C, which may not be the measured centre, were 2.01 eV too high (62%). Against 46 measured levels of main-group defects in bulk crystals, placed in the middle of such stacks' channels, HSE06 gave a value for 43, and was 0.13 eV off on average (7% of the gap). That missed our marks, but beat predicting no change between like cases. Against 24 measured levels of transition metals placed likewise, HSE06 was 0.18 eV off on average (13% of the gap). That passed our check. Against 7 measured valence offsets of heterojunctions, HSE06 was 0.12 eV off on average (23% of their size). That missed our marks, but beat predicting no change between like cases. HSE06's isotropic hyperfine couplings were a median of 22% from 9 measured ones. That missed our marks, but beat predicting no change between like cases."], "members": [{"member": "25%: a vacancy of Al, 1.6 Å into the Al₀.₂₅Ga₀.₇₅N from interface 1, the Ga face, (0001), of GaN under Al₀.₂₅Ga₀.₇₅N (at Al177, which was bonded to four N), from the valence edge of GaN", "note": "In HSE06's charge +4, +3 and +2 a neighbouring N has moved into the vacant site and left its own, which makes another defect. So a level between such a charge and another joins two different defects. ", "HSE06": 1.79, "HISS": 2.22, "TASK": 1.31, "r²SCAN": 1.34}, {"member": "50%: a vacancy of Al, 1.6 Å into the Al₀.₅Ga₀.₅N from interface 1, the Ga face, (0001), of GaN under Al₀.₅Ga₀.₅N (at Al177, which was bonded to four N), from the valence edge of GaN", "note": "In HSE06's charge +4, +3 and +2 a neighbouring N has moved into the vacant site and left its own, which makes another defect. So a level between such a charge and another joins two different defects.", "HSE06": 1.75, "HISS": 2.18, "TASK": 1.28, "r²SCAN": 1.31}], "agreement": {"margin": 0.05, "HISS against HSE06": {"on_each_member's_sign": {"agree": 2, "disagree": 0}, "on_each_pair's_order": {"agree": 0, "disagree": 0, "too_close_to_tell": 1}, "mean_difference": 0.43, "mean_absolute_difference_as_percent_of_the_mean_size": 24.3, "mean_absolute_difference_in_changes_between_members_as_percent_of_their_mean_size": null}, "TASK against HSE06": {"on_each_member's_sign": {"agree": 2, "disagree": 0}, "on_each_pair's_order": {"agree": 0, "disagree": 0, "too_close_to_tell": 1}, "mean_difference": -0.475, "mean_absolute_difference_as_percent_of_the_mean_size": 26.8, "mean_absolute_difference_in_changes_between_members_as_percent_of_their_mean_size": null}, "r²SCAN against HSE06": {"on_each_member's_sign": {"agree": 2, "disagree": 0}, "on_each_pair's_order": {"agree": 0, "disagree": 0, "too_close_to_tell": 1}, "mean_difference": -0.445, "mean_absolute_difference_as_percent_of_the_mean_size": 25.1, "mean_absolute_difference_in_changes_between_members_as_percent_of_their_mean_size": null}}}, {"quantity": "the level −2/−3, in eV over the valence edge that each member names", "methods_and_checks": ["Plane-wave PAW DFT, with waves that fade out about a cutoff of 510 eV and end at 561, the one k-point (¼, ¼, ¼) and 0.01 eV of Gaussian smearing. The meta-GGA r²SCAN and the screened hybrid HSE06 each relaxed all the atoms, at a fixed lattice. Each cell is a periodic stack of 200 to 350 atoms or so, and a charge's images are corrected for in a model of layered dielectrics. Each charge has the lowest form that a search found near that site with the charge kept at the defect. Where a level lies outside the stack's gap, one of its charges is only metastable, and may lie several eV over a form that gives its carrier to the bands. A layer's band edges are calculated apart, in the same functional on a k-mesh, and lined up by the potential at its inner atoms. They are the bulk material's, and lack a thin layer's confinement, though a monolayer's are those of the lone sheet. A crystal's have r²SCAN's shift from spin–orbit coupling, which nothing else has, and a glass's lie in the tails of its bands. Against 10 measured levels of dangling bonds at Si and SiC under SiO₂, HSE06 was 0.58 eV off on average (28% of the gap). That failed our check, as it did no better between like cases than predicting no change. On Si its +1/0 levels were on average 0.31 eV too low (28%), and its 0/−1 levels 0.13 eV too high (12%). On SiC those of a C adatom over a second-layer C, which may not be the measured centre, were 2.01 eV too high (62%). Against 46 measured levels of main-group defects in bulk crystals, placed in the middle of such stacks' channels, HSE06 gave a value for 43, and was 0.13 eV off on average (7% of the gap). That missed our marks, but beat predicting no change between like cases. Against 24 measured levels of transition metals placed likewise, HSE06 was 0.18 eV off on average (13% of the gap). That passed our check. Against 7 measured valence offsets of heterojunctions, HSE06 was 0.12 eV off on average (23% of their size). That missed our marks, but beat predicting no change between like cases. HSE06's isotropic hyperfine couplings were a median of 22% from 9 measured ones. That missed our marks, but beat predicting no change between like cases."], "members": [{"member": "25%: a vacancy of Al, 1.6 Å into the Al₀.₂₅Ga₀.₇₅N from interface 1, the Ga face, (0001), of GaN under Al₀.₂₅Ga₀.₇₅N (at Al177, which was bonded to four N), from the valence edge of GaN", "note": "In HSE06's charge +4, +3 and +2 a neighbouring N has moved into the vacant site and left its own, which makes another defect. So a level between such a charge and another joins two different defects. ", "HSE06": 2.12, "HISS": 2.6, "TASK": 1.67, "r²SCAN": 1.66}, {"member": "50%: a vacancy of Al, 1.6 Å into the Al₀.₅Ga₀.₅N from interface 1, the Ga face, (0001), of GaN under Al₀.₅Ga₀.₅N (at Al177, which was bonded to four N), from the valence edge of GaN", "note": "In HSE06's charge +4, +3 and +2 a neighbouring N has moved into the vacant site and left its own, which makes another defect. So a level between such a charge and another joins two different defects.", "HSE06": 2.12, "HISS": 2.62, "TASK": 1.66, "r²SCAN": 1.64}], "agreement": {"margin": 0.05, "HISS against HSE06": {"on_each_member's_sign": {"agree": 2, "disagree": 0}, "on_each_pair's_order": {"agree": 0, "disagree": 0, "too_close_to_tell": 1}, "mean_difference": 0.49, "mean_absolute_difference_as_percent_of_the_mean_size": 23.1, "mean_absolute_difference_in_changes_between_members_as_percent_of_their_mean_size": null}, "TASK against HSE06": {"on_each_member's_sign": {"agree": 2, "disagree": 0}, "on_each_pair's_order": {"agree": 0, "disagree": 0, "too_close_to_tell": 1}, "mean_difference": -0.455, "mean_absolute_difference_as_percent_of_the_mean_size": 21.5, "mean_absolute_difference_in_changes_between_members_as_percent_of_their_mean_size": null}, "r²SCAN against HSE06": {"on_each_member's_sign": {"agree": 2, "disagree": 0}, "on_each_pair's_order": {"agree": 0, "disagree": 0, "too_close_to_tell": 1}, "mean_difference": -0.47, "mean_absolute_difference_as_percent_of_the_mean_size": 22.2, "mean_absolute_difference_in_changes_between_members_as_percent_of_their_mean_size": null}}}, {"quantity": "the formation energy of charge +4, in eV, with atoms exchanged with their elements and the Fermi level at the valence edge that each member names", "methods_and_checks": ["Plane-wave PAW DFT, with waves that fade out about a cutoff of 510 eV and end at 561, the one k-point (¼, ¼, ¼) and 0.01 eV of Gaussian smearing. The meta-GGA r²SCAN and the screened hybrid HSE06 each relaxed all the atoms, at a fixed lattice. Each cell is a periodic stack of 200 to 350 atoms or so, and a charge's images are corrected for in a model of layered dielectrics. Each charge has the lowest form that a search found near that site with the charge kept at the defect. Where a level lies outside the stack's gap, one of its charges is only metastable, and may lie several eV over a form that gives its carrier to the bands. A layer's band edges are calculated apart, in the same functional on a k-mesh, and lined up by the potential at its inner atoms. They are the bulk material's, and lack a thin layer's confinement, though a monolayer's are those of the lone sheet. A crystal's have r²SCAN's shift from spin–orbit coupling, which nothing else has, and a glass's lie in the tails of its bands. Against 10 measured levels of dangling bonds at Si and SiC under SiO₂, HSE06 was 0.58 eV off on average (28% of the gap). That failed our check, as it did no better between like cases than predicting no change. On Si its +1/0 levels were on average 0.31 eV too low (28%), and its 0/−1 levels 0.13 eV too high (12%). On SiC those of a C adatom over a second-layer C, which may not be the measured centre, were 2.01 eV too high (62%). Against 46 measured levels of main-group defects in bulk crystals, placed in the middle of such stacks' channels, HSE06 gave a value for 43, and was 0.13 eV off on average (7% of the gap). That missed our marks, but beat predicting no change between like cases. Against 24 measured levels of transition metals placed likewise, HSE06 was 0.18 eV off on average (13% of the gap). That passed our check. Against 7 measured valence offsets of heterojunctions, HSE06 was 0.12 eV off on average (23% of their size). That missed our marks, but beat predicting no change between like cases. HSE06's isotropic hyperfine couplings were a median of 22% from 9 measured ones. That missed our marks, but beat predicting no change between like cases."], "members": [{"member": "25%: a vacancy of Al, 1.6 Å into the Al₀.₂₅Ga₀.₇₅N from interface 1, the Ga face, (0001), of GaN under Al₀.₂₅Ga₀.₇₅N (at Al177, which was bonded to four N), from the valence edge of GaN", "note": "In HSE06's charge +4, +3 and +2 a neighbouring N has moved into the vacant site and left its own, which makes another defect. So a level between such a charge and another joins two different defects. ", "HSE06": 7.0, "HISS": 6.16, "r²SCAN": 9.22}, {"member": "50%: a vacancy of Al, 1.6 Å into the Al₀.₅Ga₀.₅N from interface 1, the Ga face, (0001), of GaN under Al₀.₅Ga₀.₅N (at Al177, which was bonded to four N), from the valence edge of GaN", "note": "In HSE06's charge +4, +3 and +2 a neighbouring N has moved into the vacant site and left its own, which makes another defect. So a level between such a charge and another joins two different defects.", "HSE06": 7.06, "HISS": 6.16}], "agreement": {"margin": 0.05, "all methods": {"on_each_member's_sign": {"agree": 2, "disagree": 0}, "on_each_pair's_order": {"agree": 0, "disagree": 0, "too_close_to_tell": 1}}, "HISS against HSE06": {"on_each_member's_sign": {"agree": 2, "disagree": 0}, "on_each_pair's_order": {"agree": 0, "disagree": 0, "too_close_to_tell": 1}, "mean_difference": -0.87, "mean_absolute_difference_as_percent_of_the_mean_size": 12.4, "mean_absolute_difference_in_changes_between_members_as_percent_of_their_mean_size": 100.0}}}, {"quantity": "the formation energy of charge +3, in eV, with atoms exchanged with their elements and the Fermi level at the valence edge that each member names", "methods_and_checks": ["Plane-wave PAW DFT, with waves that fade out about a cutoff of 510 eV and end at 561, the one k-point (¼, ¼, ¼) and 0.01 eV of Gaussian smearing. The meta-GGA r²SCAN and the screened hybrid HSE06 each relaxed all the atoms, at a fixed lattice. Each cell is a periodic stack of 200 to 350 atoms or so, and a charge's images are corrected for in a model of layered dielectrics. Each charge has the lowest form that a search found near that site with the charge kept at the defect. Where a level lies outside the stack's gap, one of its charges is only metastable, and may lie several eV over a form that gives its carrier to the bands. A layer's band edges are calculated apart, in the same functional on a k-mesh, and lined up by the potential at its inner atoms. They are the bulk material's, and lack a thin layer's confinement, though a monolayer's are those of the lone sheet. A crystal's have r²SCAN's shift from spin–orbit coupling, which nothing else has, and a glass's lie in the tails of its bands. Against 10 measured levels of dangling bonds at Si and SiC under SiO₂, HSE06 was 0.58 eV off on average (28% of the gap). That failed our check, as it did no better between like cases than predicting no change. On Si its +1/0 levels were on average 0.31 eV too low (28%), and its 0/−1 levels 0.13 eV too high (12%). On SiC those of a C adatom over a second-layer C, which may not be the measured centre, were 2.01 eV too high (62%). Against 46 measured levels of main-group defects in bulk crystals, placed in the middle of such stacks' channels, HSE06 gave a value for 43, and was 0.13 eV off on average (7% of the gap). That missed our marks, but beat predicting no change between like cases. Against 24 measured levels of transition metals placed likewise, HSE06 was 0.18 eV off on average (13% of the gap). That passed our check. Against 7 measured valence offsets of heterojunctions, HSE06 was 0.12 eV off on average (23% of their size). That missed our marks, but beat predicting no change between like cases. HSE06's isotropic hyperfine couplings were a median of 22% from 9 measured ones. That missed our marks, but beat predicting no change between like cases."], "members": [{"member": "25%: a vacancy of Al, 1.6 Å into the Al₀.₂₅Ga₀.₇₅N from interface 1, the Ga face, (0001), of GaN under Al₀.₂₅Ga₀.₇₅N (at Al177, which was bonded to four N), from the valence edge of GaN", "note": "In HSE06's charge +4, +3 and +2 a neighbouring N has moved into the vacant site and left its own, which makes another defect. So a level between such a charge and another joins two different defects. ", "HSE06": 7.03, "HISS": 6.63, "r²SCAN": 8.92}, {"member": "50%: a vacancy of Al, 1.6 Å into the Al₀.₅Ga₀.₅N from interface 1, the Ga face, (0001), of GaN under Al₀.₅Ga₀.₅N (at Al177, which was bonded to four N), from the valence edge of GaN", "note": "In HSE06's charge +4, +3 and +2 a neighbouring N has moved into the vacant site and left its own, which makes another defect. So a level between such a charge and another joins two different defects.", "HSE06": 7.04, "HISS": 6.58, "r²SCAN": 8.95}], "agreement": {"margin": 0.05, "all methods": {"on_each_member's_sign": {"agree": 2, "disagree": 0}, "on_each_pair's_order": {"agree": 0, "disagree": 0, "too_close_to_tell": 1}}, "HISS against HSE06": {"on_each_member's_sign": {"agree": 2, "disagree": 0}, "on_each_pair's_order": {"agree": 0, "disagree": 0, "too_close_to_tell": 1}, "mean_difference": -0.43, "mean_absolute_difference_as_percent_of_the_mean_size": 6.1, "mean_absolute_difference_in_changes_between_members_as_percent_of_their_mean_size": null}, "r²SCAN against HSE06": {"on_each_member's_sign": {"agree": 2, "disagree": 0}, "on_each_pair's_order": {"agree": 0, "disagree": 0, "too_close_to_tell": 1}, "mean_difference": 1.9, "mean_absolute_difference_as_percent_of_the_mean_size": 27.0, "mean_absolute_difference_in_changes_between_members_as_percent_of_their_mean_size": null}}}, {"quantity": "the formation energy of charge +2, in eV, with atoms exchanged with their elements and the Fermi level at the valence edge that each member names", "methods_and_checks": ["Plane-wave PAW DFT, with waves that fade out about a cutoff of 510 eV and end at 561, the one k-point (¼, ¼, ¼) and 0.01 eV of Gaussian smearing. The meta-GGA r²SCAN and the screened hybrid HSE06 each relaxed all the atoms, at a fixed lattice. Each cell is a periodic stack of 200 to 350 atoms or so, and a charge's images are corrected for in a model of layered dielectrics. Each charge has the lowest form that a search found near that site with the charge kept at the defect. Where a level lies outside the stack's gap, one of its charges is only metastable, and may lie several eV over a form that gives its carrier to the bands. A layer's band edges are calculated apart, in the same functional on a k-mesh, and lined up by the potential at its inner atoms. They are the bulk material's, and lack a thin layer's confinement, though a monolayer's are those of the lone sheet. A crystal's have r²SCAN's shift from spin–orbit coupling, which nothing else has, and a glass's lie in the tails of its bands. Against 10 measured levels of dangling bonds at Si and SiC under SiO₂, HSE06 was 0.58 eV off on average (28% of the gap). That failed our check, as it did no better between like cases than predicting no change. On Si its +1/0 levels were on average 0.31 eV too low (28%), and its 0/−1 levels 0.13 eV too high (12%). On SiC those of a C adatom over a second-layer C, which may not be the measured centre, were 2.01 eV too high (62%). Against 46 measured levels of main-group defects in bulk crystals, placed in the middle of such stacks' channels, HSE06 gave a value for 43, and was 0.13 eV off on average (7% of the gap). That missed our marks, but beat predicting no change between like cases. Against 24 measured levels of transition metals placed likewise, HSE06 was 0.18 eV off on average (13% of the gap). That passed our check. Against 7 measured valence offsets of heterojunctions, HSE06 was 0.12 eV off on average (23% of their size). That missed our marks, but beat predicting no change between like cases. HSE06's isotropic hyperfine couplings were a median of 22% from 9 measured ones. That missed our marks, but beat predicting no change between like cases."], "members": [{"member": "25%: a vacancy of Al, 1.6 Å into the Al₀.₂₅Ga₀.₇₅N from interface 1, the Ga face, (0001), of GaN under Al₀.₂₅Ga₀.₇₅N (at Al177, which was bonded to four N), from the valence edge of GaN", "note": "In HSE06's charge +4, +3 and +2 a neighbouring N has moved into the vacant site and left its own, which makes another defect. So a level between such a charge and another joins two different defects. ", "HSE06": 7.99, "HISS": 8.23, "r²SCAN": 9.31}, {"member": "50%: a vacancy of Al, 1.6 Å into the Al₀.₅Ga₀.₅N from interface 1, the Ga face, (0001), of GaN under Al₀.₅Ga₀.₅N (at Al177, which was bonded to four N), from the valence edge of GaN", "note": "In HSE06's charge +4, +3 and +2 a neighbouring N has moved into the vacant site and left its own, which makes another defect. So a level between such a charge and another joins two different defects.", "HSE06": 8.06, "HISS": 7.96, "r²SCAN": 9.36}], "agreement": {"margin": 0.05, "all methods": {"on_each_member's_sign": {"agree": 2, "disagree": 0}, "on_each_pair's_order": {"agree": 0, "disagree": 1}}, "HISS against HSE06": {"on_each_member's_sign": {"agree": 2, "disagree": 0}, "on_each_pair's_order": {"agree": 0, "disagree": 1}, "mean_difference": 0.07, "mean_absolute_difference_as_percent_of_the_mean_size": 2.1, "mean_absolute_difference_in_changes_between_members_as_percent_of_their_mean_size": 485.7}, "r²SCAN against HSE06": {"on_each_member's_sign": {"agree": 2, "disagree": 0}, "on_each_pair's_order": {"agree": 0, "disagree": 0, "too_close_to_tell": 1}, "mean_difference": 1.31, "mean_absolute_difference_as_percent_of_the_mean_size": 16.3, "mean_absolute_difference_in_changes_between_members_as_percent_of_their_mean_size": 28.6}}}, {"quantity": "the formation energy of charge +1, in eV, with atoms exchanged with their elements and the Fermi level at the valence edge that each member names", "methods_and_checks": ["Plane-wave PAW DFT, with waves that fade out about a cutoff of 510 eV and end at 561, the one k-point (¼, ¼, ¼) and 0.01 eV of Gaussian smearing. The meta-GGA r²SCAN and the screened hybrid HSE06 each relaxed all the atoms, at a fixed lattice. Each cell is a periodic stack of 200 to 350 atoms or so, and a charge's images are corrected for in a model of layered dielectrics. Each charge has the lowest form that a search found near that site with the charge kept at the defect. Where a level lies outside the stack's gap, one of its charges is only metastable, and may lie several eV over a form that gives its carrier to the bands. A layer's band edges are calculated apart, in the same functional on a k-mesh, and lined up by the potential at its inner atoms. They are the bulk material's, and lack a thin layer's confinement, though a monolayer's are those of the lone sheet. A crystal's have r²SCAN's shift from spin–orbit coupling, which nothing else has, and a glass's lie in the tails of its bands. Against 10 measured levels of dangling bonds at Si and SiC under SiO₂, HSE06 was 0.58 eV off on average (28% of the gap). That failed our check, as it did no better between like cases than predicting no change. On Si its +1/0 levels were on average 0.31 eV too low (28%), and its 0/−1 levels 0.13 eV too high (12%). On SiC those of a C adatom over a second-layer C, which may not be the measured centre, were 2.01 eV too high (62%). Against 46 measured levels of main-group defects in bulk crystals, placed in the middle of such stacks' channels, HSE06 gave a value for 43, and was 0.13 eV off on average (7% of the gap). That missed our marks, but beat predicting no change between like cases. Against 24 measured levels of transition metals placed likewise, HSE06 was 0.18 eV off on average (13% of the gap). That passed our check. Against 7 measured valence offsets of heterojunctions, HSE06 was 0.12 eV off on average (23% of their size). That missed our marks, but beat predicting no change between like cases. HSE06's isotropic hyperfine couplings were a median of 22% from 9 measured ones. That missed our marks, but beat predicting no change between like cases."], "members": [{"member": "25%: a vacancy of Al, 1.6 Å into the Al₀.₂₅Ga₀.₇₅N from interface 1, the Ga face, (0001), of GaN under Al₀.₂₅Ga₀.₇₅N (at Al177, which was bonded to four N), from the valence edge of GaN", "note": "In HSE06's charge +4, +3 and +2 a neighbouring N has moved into the vacant site and left its own, which makes another defect. So a level between such a charge and another joins two different defects. ", "HSE06": 8.97, "HISS": 8.59, "r²SCAN": 9.3}, {"member": "50%: a vacancy of Al, 1.6 Å into the Al₀.₅Ga₀.₅N from interface 1, the Ga face, (0001), of GaN under Al₀.₅Ga₀.₅N (at Al177, which was bonded to four N), from the valence edge of GaN", "note": "In HSE06's charge +4, +3 and +2 a neighbouring N has moved into the vacant site and left its own, which makes another defect. So a level between such a charge and another joins two different defects.", "HSE06": 8.95, "HISS": 8.57, "r²SCAN": 9.28}], "agreement": {"margin": 0.05, "all methods": {"on_each_member's_sign": {"agree": 2, "disagree": 0}, "on_each_pair's_order": {"agree": 0, "disagree": 0, "too_close_to_tell": 1}}, "HISS against HSE06": {"on_each_member's_sign": {"agree": 2, "disagree": 0}, "on_each_pair's_order": {"agree": 0, "disagree": 0, "too_close_to_tell": 1}, "mean_difference": -0.38, "mean_absolute_difference_as_percent_of_the_mean_size": 4.2, "mean_absolute_difference_in_changes_between_members_as_percent_of_their_mean_size": null}, "r²SCAN against HSE06": {"on_each_member's_sign": {"agree": 2, "disagree": 0}, "on_each_pair's_order": {"agree": 0, "disagree": 0, "too_close_to_tell": 1}, "mean_difference": 0.33, "mean_absolute_difference_as_percent_of_the_mean_size": 3.7, "mean_absolute_difference_in_changes_between_members_as_percent_of_their_mean_size": null}}}, {"quantity": "the formation energy of charge 0, in eV, with atoms exchanged with their elements", "methods_and_checks": ["Plane-wave PAW DFT, with waves that fade out about a cutoff of 510 eV and end at 561, the one k-point (¼, ¼, ¼) and 0.01 eV of Gaussian smearing. The meta-GGA r²SCAN and the screened hybrid HSE06 each relaxed all the atoms, at a fixed lattice. Each cell is a periodic stack of 200 to 350 atoms or so, and a charge's images are corrected for in a model of layered dielectrics. Each charge has the lowest form that a search found near that site with the charge kept at the defect. Where a level lies outside the stack's gap, one of its charges is only metastable, and may lie several eV over a form that gives its carrier to the bands. A layer's band edges are calculated apart, in the same functional on a k-mesh, and lined up by the potential at its inner atoms. They are the bulk material's, and lack a thin layer's confinement, though a monolayer's are those of the lone sheet. A crystal's have r²SCAN's shift from spin–orbit coupling, which nothing else has, and a glass's lie in the tails of its bands. Against 10 measured levels of dangling bonds at Si and SiC under SiO₂, HSE06 was 0.58 eV off on average (28% of the gap). That failed our check, as it did no better between like cases than predicting no change. On Si its +1/0 levels were on average 0.31 eV too low (28%), and its 0/−1 levels 0.13 eV too high (12%). On SiC those of a C adatom over a second-layer C, which may not be the measured centre, were 2.01 eV too high (62%). Against 46 measured levels of main-group defects in bulk crystals, placed in the middle of such stacks' channels, HSE06 gave a value for 43, and was 0.13 eV off on average (7% of the gap). That missed our marks, but beat predicting no change between like cases. Against 24 measured levels of transition metals placed likewise, HSE06 was 0.18 eV off on average (13% of the gap). That passed our check. Against 7 measured valence offsets of heterojunctions, HSE06 was 0.12 eV off on average (23% of their size). That missed our marks, but beat predicting no change between like cases. HSE06's isotropic hyperfine couplings were a median of 22% from 9 measured ones. That missed our marks, but beat predicting no change between like cases."], "members": [{"member": "25%: a vacancy of Al, 1.6 Å into the Al₀.₂₅Ga₀.₇₅N from interface 1, the Ga face, (0001), of GaN under Al₀.₂₅Ga₀.₇₅N (at Al177, which was bonded to four N), from the valence edge of GaN", "note": "In HSE06's charge +4, +3 and +2 a neighbouring N has moved into the vacant site and left its own, which makes another defect. So a level between such a charge and another joins two different defects. ", "HSE06": 9.7, "HISS": 10.06, "r²SCAN": 9.35}, {"member": "50%: a vacancy of Al, 1.6 Å into the Al₀.₅Ga₀.₅N from interface 1, the Ga face, (0001), of GaN under Al₀.₅Ga₀.₅N (at Al177, which was bonded to four N), from the valence edge of GaN", "note": "In HSE06's charge +4, +3 and +2 a neighbouring N has moved into the vacant site and left its own, which makes another defect. So a level between such a charge and another joins two different defects.", "HSE06": 9.63, "HISS": 9.99, "r²SCAN": 9.29}], "agreement": {"margin": 0.05, "all methods": {"on_each_member's_sign": {"agree": 2, "disagree": 0}, "on_each_pair's_order": {"agree": 1, "disagree": 0}}, "HISS against HSE06": {"on_each_member's_sign": {"agree": 2, "disagree": 0}, "on_each_pair's_order": {"agree": 1, "disagree": 0}, "mean_difference": 0.36, "mean_absolute_difference_as_percent_of_the_mean_size": 3.7, "mean_absolute_difference_in_changes_between_members_as_percent_of_their_mean_size": 0.0}, "r²SCAN against HSE06": {"on_each_member's_sign": {"agree": 2, "disagree": 0}, "on_each_pair's_order": {"agree": 1, "disagree": 0}, "mean_difference": -0.345, "mean_absolute_difference_as_percent_of_the_mean_size": 3.6, "mean_absolute_difference_in_changes_between_members_as_percent_of_their_mean_size": 14.3}}}, {"quantity": "the formation energy of charge −1, in eV, with atoms exchanged with their elements and the Fermi level at the valence edge that each member names", "methods_and_checks": ["Plane-wave PAW DFT, with waves that fade out about a cutoff of 510 eV and end at 561, the one k-point (¼, ¼, ¼) and 0.01 eV of Gaussian smearing. The meta-GGA r²SCAN and the screened hybrid HSE06 each relaxed all the atoms, at a fixed lattice. Each cell is a periodic stack of 200 to 350 atoms or so, and a charge's images are corrected for in a model of layered dielectrics. Each charge has the lowest form that a search found near that site with the charge kept at the defect. Where a level lies outside the stack's gap, one of its charges is only metastable, and may lie several eV over a form that gives its carrier to the bands. A layer's band edges are calculated apart, in the same functional on a k-mesh, and lined up by the potential at its inner atoms. They are the bulk material's, and lack a thin layer's confinement, though a monolayer's are those of the lone sheet. A crystal's have r²SCAN's shift from spin–orbit coupling, which nothing else has, and a glass's lie in the tails of its bands. Against 10 measured levels of dangling bonds at Si and SiC under SiO₂, HSE06 was 0.58 eV off on average (28% of the gap). That failed our check, as it did no better between like cases than predicting no change. On Si its +1/0 levels were on average 0.31 eV too low (28%), and its 0/−1 levels 0.13 eV too high (12%). On SiC those of a C adatom over a second-layer C, which may not be the measured centre, were 2.01 eV too high (62%). Against 46 measured levels of main-group defects in bulk crystals, placed in the middle of such stacks' channels, HSE06 gave a value for 43, and was 0.13 eV off on average (7% of the gap). That missed our marks, but beat predicting no change between like cases. Against 24 measured levels of transition metals placed likewise, HSE06 was 0.18 eV off on average (13% of the gap). That passed our check. Against 7 measured valence offsets of heterojunctions, HSE06 was 0.12 eV off on average (23% of their size). That missed our marks, but beat predicting no change between like cases. HSE06's isotropic hyperfine couplings were a median of 22% from 9 measured ones. That missed our marks, but beat predicting no change between like cases."], "members": [{"member": "25%: a vacancy of Al, 1.6 Å into the Al₀.₂₅Ga₀.₇₅N from interface 1, the Ga face, (0001), of GaN under Al₀.₂₅Ga₀.₇₅N (at Al177, which was bonded to four N), from the valence edge of GaN", "note": "In HSE06's charge +4, +3 and +2 a neighbouring N has moved into the vacant site and left its own, which makes another defect. So a level between such a charge and another joins two different defects. ", "HSE06": 11.13, "HISS": 11.77, "r²SCAN": 10.32}, {"member": "50%: a vacancy of Al, 1.6 Å into the Al₀.₅Ga₀.₅N from interface 1, the Ga face, (0001), of GaN under Al₀.₅Ga₀.₅N (at Al177, which was bonded to four N), from the valence edge of GaN", "note": "In HSE06's charge +4, +3 and +2 a neighbouring N has moved into the vacant site and left its own, which makes another defect. So a level between such a charge and another joins two different defects.", "HSE06": 10.99, "HISS": 11.65, "r²SCAN": 10.19}], "agreement": {"margin": 0.05, "all methods": {"on_each_member's_sign": {"agree": 2, "disagree": 0}, "on_each_pair's_order": {"agree": 1, "disagree": 0}}, "HISS against HSE06": {"on_each_member's_sign": {"agree": 2, "disagree": 0}, "on_each_pair's_order": {"agree": 1, "disagree": 0}, "mean_difference": 0.65, "mean_absolute_difference_as_percent_of_the_mean_size": 5.9, "mean_absolute_difference_in_changes_between_members_as_percent_of_their_mean_size": 14.3}, "r²SCAN against HSE06": {"on_each_member's_sign": {"agree": 2, "disagree": 0}, "on_each_pair's_order": {"agree": 1, "disagree": 0}, "mean_difference": -0.805, "mean_absolute_difference_as_percent_of_the_mean_size": 7.3, "mean_absolute_difference_in_changes_between_members_as_percent_of_their_mean_size": 7.1}}}, {"quantity": "the formation energy of charge −2, in eV, with atoms exchanged with their elements and the Fermi level at the valence edge that each member names", "methods_and_checks": ["Plane-wave PAW DFT, with waves that fade out about a cutoff of 510 eV and end at 561, the one k-point (¼, ¼, ¼) and 0.01 eV of Gaussian smearing. The meta-GGA r²SCAN and the screened hybrid HSE06 each relaxed all the atoms, at a fixed lattice. Each cell is a periodic stack of 200 to 350 atoms or so, and a charge's images are corrected for in a model of layered dielectrics. Each charge has the lowest form that a search found near that site with the charge kept at the defect. Where a level lies outside the stack's gap, one of its charges is only metastable, and may lie several eV over a form that gives its carrier to the bands. A layer's band edges are calculated apart, in the same functional on a k-mesh, and lined up by the potential at its inner atoms. They are the bulk material's, and lack a thin layer's confinement, though a monolayer's are those of the lone sheet. A crystal's have r²SCAN's shift from spin–orbit coupling, which nothing else has, and a glass's lie in the tails of its bands. Against 10 measured levels of dangling bonds at Si and SiC under SiO₂, HSE06 was 0.58 eV off on average (28% of the gap). That failed our check, as it did no better between like cases than predicting no change. On Si its +1/0 levels were on average 0.31 eV too low (28%), and its 0/−1 levels 0.13 eV too high (12%). On SiC those of a C adatom over a second-layer C, which may not be the measured centre, were 2.01 eV too high (62%). Against 46 measured levels of main-group defects in bulk crystals, placed in the middle of such stacks' channels, HSE06 gave a value for 43, and was 0.13 eV off on average (7% of the gap). That missed our marks, but beat predicting no change between like cases. Against 24 measured levels of transition metals placed likewise, HSE06 was 0.18 eV off on average (13% of the gap). That passed our check. Against 7 measured valence offsets of heterojunctions, HSE06 was 0.12 eV off on average (23% of their size). That missed our marks, but beat predicting no change between like cases. HSE06's isotropic hyperfine couplings were a median of 22% from 9 measured ones. That missed our marks, but beat predicting no change between like cases."], "members": [{"member": "25%: a vacancy of Al, 1.6 Å into the Al₀.₂₅Ga₀.₇₅N from interface 1, the Ga face, (0001), of GaN under Al₀.₂₅Ga₀.₇₅N (at Al177, which was bonded to four N), from the valence edge of GaN", "note": "In HSE06's charge +4, +3 and +2 a neighbouring N has moved into the vacant site and left its own, which makes another defect. So a level between such a charge and another joins two different defects. ", "HSE06": 12.92, "HISS": 14.0, "r²SCAN": 11.66}, {"member": "50%: a vacancy of Al, 1.6 Å into the Al₀.₅Ga₀.₅N from interface 1, the Ga face, (0001), of GaN under Al₀.₅Ga₀.₅N (at Al177, which was bonded to four N), from the valence edge of GaN", "note": "In HSE06's charge +4, +3 and +2 a neighbouring N has moved into the vacant site and left its own, which makes another defect. So a level between such a charge and another joins two different defects.", "HSE06": 12.74, "HISS": 13.83, "r²SCAN": 11.5}], "agreement": {"margin": 0.05, "all methods": {"on_each_member's_sign": {"agree": 2, "disagree": 0}, "on_each_pair's_order": {"agree": 1, "disagree": 0}}, "HISS against HSE06": {"on_each_member's_sign": {"agree": 2, "disagree": 0}, "on_each_pair's_order": {"agree": 1, "disagree": 0}, "mean_difference": 1.08, "mean_absolute_difference_as_percent_of_the_mean_size": 8.5, "mean_absolute_difference_in_changes_between_members_as_percent_of_their_mean_size": 5.6}, "r²SCAN against HSE06": {"on_each_member's_sign": {"agree": 2, "disagree": 0}, "on_each_pair's_order": {"agree": 1, "disagree": 0}, "mean_difference": -1.25, "mean_absolute_difference_as_percent_of_the_mean_size": 9.7, "mean_absolute_difference_in_changes_between_members_as_percent_of_their_mean_size": 11.1}}}, {"quantity": "the formation energy of charge −3, in eV, with atoms exchanged with their elements and the Fermi level at the valence edge that each member names", "methods_and_checks": ["Plane-wave PAW DFT, with waves that fade out about a cutoff of 510 eV and end at 561, the one k-point (¼, ¼, ¼) and 0.01 eV of Gaussian smearing. The meta-GGA r²SCAN and the screened hybrid HSE06 each relaxed all the atoms, at a fixed lattice. Each cell is a periodic stack of 200 to 350 atoms or so, and a charge's images are corrected for in a model of layered dielectrics. Each charge has the lowest form that a search found near that site with the charge kept at the defect. Where a level lies outside the stack's gap, one of its charges is only metastable, and may lie several eV over a form that gives its carrier to the bands. A layer's band edges are calculated apart, in the same functional on a k-mesh, and lined up by the potential at its inner atoms. They are the bulk material's, and lack a thin layer's confinement, though a monolayer's are those of the lone sheet. A crystal's have r²SCAN's shift from spin–orbit coupling, which nothing else has, and a glass's lie in the tails of its bands. Against 10 measured levels of dangling bonds at Si and SiC under SiO₂, HSE06 was 0.58 eV off on average (28% of the gap). That failed our check, as it did no better between like cases than predicting no change. On Si its +1/0 levels were on average 0.31 eV too low (28%), and its 0/−1 levels 0.13 eV too high (12%). On SiC those of a C adatom over a second-layer C, which may not be the measured centre, were 2.01 eV too high (62%). Against 46 measured levels of main-group defects in bulk crystals, placed in the middle of such stacks' channels, HSE06 gave a value for 43, and was 0.13 eV off on average (7% of the gap). That missed our marks, but beat predicting no change between like cases. Against 24 measured levels of transition metals placed likewise, HSE06 was 0.18 eV off on average (13% of the gap). That passed our check. Against 7 measured valence offsets of heterojunctions, HSE06 was 0.12 eV off on average (23% of their size). That missed our marks, but beat predicting no change between like cases. HSE06's isotropic hyperfine couplings were a median of 22% from 9 measured ones. That missed our marks, but beat predicting no change between like cases."], "members": [{"member": "25%: a vacancy of Al, 1.6 Å into the Al₀.₂₅Ga₀.₇₅N from interface 1, the Ga face, (0001), of GaN under Al₀.₂₅Ga₀.₇₅N (at Al177, which was bonded to four N), from the valence edge of GaN", "note": "In HSE06's charge +4, +3 and +2 a neighbouring N has moved into the vacant site and left its own, which makes another defect. So a level between such a charge and another joins two different defects. ", "HSE06": 15.04, "HISS": 16.6, "r²SCAN": 13.32}, {"member": "50%: a vacancy of Al, 1.6 Å into the Al₀.₅Ga₀.₅N from interface 1, the Ga face, (0001), of GaN under Al₀.₅Ga₀.₅N (at Al177, which was bonded to four N), from the valence edge of GaN", "note": "In HSE06's charge +4, +3 and +2 a neighbouring N has moved into the vacant site and left its own, which makes another defect. So a level between such a charge and another joins two different defects.", "HSE06": 14.86, "HISS": 16.45, "r²SCAN": 13.14}], "agreement": {"margin": 0.05, "all methods": {"on_each_member's_sign": {"agree": 2, "disagree": 0}, "on_each_pair's_order": {"agree": 1, "disagree": 0}}, "HISS against HSE06": {"on_each_member's_sign": {"agree": 2, "disagree": 0}, "on_each_pair's_order": {"agree": 1, "disagree": 0}, "mean_difference": 1.58, "mean_absolute_difference_as_percent_of_the_mean_size": 10.5, "mean_absolute_difference_in_changes_between_members_as_percent_of_their_mean_size": 16.7}, "r²SCAN against HSE06": {"on_each_member's_sign": {"agree": 2, "disagree": 0}, "on_each_pair's_order": {"agree": 1, "disagree": 0}, "mean_difference": -1.72, "mean_absolute_difference_as_percent_of_the_mean_size": 11.5, "mean_absolute_difference_in_changes_between_members_as_percent_of_their_mean_size": 0.0}}}]}